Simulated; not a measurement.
{"formula": "HoCo4B", "space_group": "P6/mmm", "property": "orbital make-up of the electronic states", "method": {"name": "r²SCAN, with Löwdin's projections of the states", "program": "our DFT code", "known_error": "In our tests on 61 crystals, our DFT code and VASP agreed within 0.05 eV on a centre and 1 point on a share nine times in ten, but another choice of orbitals often changes a share by 10 to 60% of itself, and typically moves a centre by 0.1 eV, or by 0.3 for an early metal's d and 0.7 for a metal's p."}, "notes": ["Our DFT code projects the states on free atoms' orbitals, made orthogonal by Löwdin's method, and our own script averages over energy, so counts and shares are approximate.", "A shell's centre is the mean energy of the middle 80% of its filled states, over all its element's atoms, and its marks are the means around their 10% and 90% points. Its count includes its share of the bonds, so a formally empty shell has one too.", "Energies are from the Fermi level, and states are counted down to −12 eV, or −17 for Ho 5d and B 2p. A shell may have gaps between its marks, so its centre is a mean and needn't be a level. Weight in a distant band can pull a mark far out, and the centre too.", "Densities of states are of both spins, and are converged to about 5%, except beside narrow peaks and in dips. Those at the Fermi level are averaged over about 0.1 eV, so beside a steep edge they take in its tail.", "The rest of the states lies in shells that aren't named, such as most elements' outer s, or in no orbital, as between the atoms. Most metals' empty p shells aren't projected on, so their neighbours' counts and shares take in part of that weight.", "The d shell of Ho is wide enough to take in part of the neighbours' states, so its weight in the filled states and at the Fermi level can be too high.", "The remaining notes are on the crystal's structure and ground state.", "Ho is calculated as trivalent, with its 4f electrons held in the core, so their moment and levels are left out. Its PAW file is pslibrary's, regenerated with an added f projector that was set by agreement with VASP.", "r²SCAN puts the magnetic metals Cr, Fe and Co too low in energy beside many of their compounds, so one that has been made can seem unstable, most of all where that element is among its competing phases.", "r²SCAN can give a metal moments that are too large, or that the real one lacks, and can choose the wrong order."], "caution": "The crystal's structure or ground state is in some doubt; see the notes after the results.", "values": {"filled_shells": {"Ho 5d": {"electrons_per_atom": 2.3, "centre_eV": -2.9, "lower_mark_eV": -6.4, "upper_mark_eV": -0.8}, "Co 3d": {"electrons_per_atom": 7.8, "centre_eV": -2.49, "lower_mark_eV": -4.5, "upper_mark_eV": -0.8}, "B 2p": {"electrons_per_atom": 2.7, "centre_eV": -4.25, "lower_mark_eV": -6.5, "upper_mark_eV": -1.5}}, "states_at_the_fermi_level_per_eV_per_atom": 0.57, "mean_states_per_eV_per_atom_in_ranges_from_the_fermi_level": {"−1.5 to 0 eV": 0.98, "−0.3 to 0 eV": 0.64, "0 to 0.3 eV": 0.73, "0 to 1.5 eV": 0.78}, "shares_at_the_fermi_level_percent": {"Co 3d": 74, "Ho 5d": 8, "B 2p": 7, "the rest": 11}, "states_at_the_fermi_level_per_eV_per_atom_of_its_element": {"Ho 5d": 0.28, "Co 3d": 0.63, "B 2p": 0.23}}, "structure": {"cell": {"a": 4.993, "c": 6.752}, "sites": [["Ho", "1a", 0, 0, 0], ["Ho", "1b", 0, 0, 0.5], ["Co", "2c", "1/3", "2/3", 0], ["Co", "6i", 0.5, 0, 0.2858], ["B", "2d", "1/3", "2/3", 0.5]], "relaxed_in": "r²SCAN", "starting_structure": "a calculated one from the Materials Project"}, "ground_state": {"method": "r²SCAN", "program": "our DFT code", "energy_above_hull_meV_per_atom": 47, "magnetic_order_without_4f_moments": "ferromagnetic", "kind_of_order_is_decided_in_this_method": false}, "notes_on_the_results": {"notes": ["Within 1.5 eV of the Fermi level the density of states, per eV and atom and averaged over about 0.1 eV, is highest (1.66) at the lower end of that range. Within 1.5 eV of the Fermi level it is lowest (0.57) at the Fermi level.", "The remaining notes are on the crystal's structure and ground state.", "The magnetic order is undecided, since no other order was obtained on this structure.", "A distortion to a lower symmetry strains the crystal by up to 1.3% and shifts atoms by up to 0.03 Å, which is averaged out in the structure that is given."]}, "run_times": {"this_property": ["Our DFT code, r²SCAN single point with density of states (12 atoms, 384 k-points, 2,250-point k-mesh for the density of states, spin-polarised): 68 s on 16 vCPUs (AMD EPYC)."]}}